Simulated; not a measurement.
{"formula": "SbI3", "space_group": "R-3", "property": "relaxed structure and ground state", "method": {"name": "PBEsol", "program": "dft", "in_general": "The crystal is relaxed with density functional theory in a plane-wave PAW code, using PBEsol, a GGA functional, with spin. DFT starts from a learned potential's guess (PET-MAD or PET-OMat) where that lies near the starting structure, and from the starting structure too where the guess goes far. A few collinear magnetic orders are tried wherever a moment survives, and the relaxation keeps the starting symmetry unless such an order lowers it. All this is at 0 K, for perfectly ordered crystals, without zero-point energy, spin–orbit coupling, a Hubbard U or long-range dispersion forces.", "caveats": ["Spin–orbit coupling, which is left out, may narrow this gap. In our tests on 207 iodides, pooled over methods from PBE and r²SCAN to hybrids and G₀W₀, it took 0.2 eV off the gap in the median, and up to 0.5."]}, "values": {"volume_Å3_per_atom": 41.09, "density_g_per_cm3": 5.08, "formation_energy_eV_per_atom": -0.335, "band_gap_eV": 2.01, "least_direct_gap_eV": 2.01, "magnetic_order": "none"}, "structure": {"cell": {"a": 7.425, "c": 20.655}, "sites": [["Sb", "6c", 0, 0, 0.167], ["I", "18f", 0.01, 0.3358, 0.9189]], "relaxed_in": "PBEsol", "starting_structure": "a measured one from the Crystallography Open Database", "before_relaxation": {"space_group": "R-3", "cell": {"a": 7.48, "c": 20.9}, "sites": [["Sb", "6c", 0, 0, 0.182], ["I", "18f", 0.002, 0.3415, 0.9195]]}}, "measured": ["Measured at an unlisted temperature: a = 7.480 Å and c = 20.900 Å (Zeitschrift für Kristallographie 123, 67, 1966; COD 8104286). The relaxed volume is 2.6% smaller. In the measured cell, the relaxed fractional coordinates put every atom within 0.32 Å of its measured place."], "notes_on_the_results": {"notes": ["Relaxed SbI₃: space group R-3, 8 atoms in the primitive cell, 41.09 Å³ per atom, 5.08 g/cm³", "Neighbours: Sb has 6 I (3 at 3.00 and 3 at 3.03 Å) [SbI₆ octahedron]. I has 2 Sb at 3.00 and 3.03 Å (91° apart).", "The strongest bonds, judged by their lengths, form layers, and the shortest contact between those is I–I at 4.15 Å.", "DFT ends in this structure both from the starting structure and from a learned potential's guess.", "Formation energy: −0.335 eV per atom, from rhombohedral Sb (space group R-3m) and solid I₂ (space group Cmce).", "Magnetism: no moments survive from a start with parallel spins.", "Band gap (PBEsol): 2.01 eV, direct, at a point near k = (0, 0, 1.2). Spin–orbit coupling, which is left out, may narrow this gap. In our tests on 207 iodides, pooled over methods from PBE and r²SCAN to hybrids and G₀W₀, it took 0.2 eV off the gap in the median, and up to 0.5. Here k is in the reciprocal axes of the conventional cell."]}, "run_times": {"this_calculation": ["PBEsol single point, 2 runs (8 atoms, 3×3×3 k-mesh, spin-polarised): 8 to 9 s each on 4 vCPUs (AMD EPYC).", "PBEsol relaxation, 3 runs (8 atoms): from 21 s (25 k-points, 7 steps) to 30 s (5×5×5 k-mesh, 4 steps) on 4 vCPUs (AMD EPYC), summing to 81 s.", "PBEsol single point with band energies, 3 runs (8 atoms, 3×3×3 k-mesh): from 6 s (bands at 7 k-points) to 18 s (bands at 51 k-points) on 4 vCPUs, summing to 33 s.", "Together these used 8.7 vCPU-minutes."]}}